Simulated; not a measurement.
{"formula": "C6H7AuN4", "space_group": "P-1", "property": "band gap", "method": {"name": "HSE06, without phonons or spin–orbit coupling, but for the values that name the coupling", "program": "dft", "known_error": "In our tests on crystals of molecules or rare-gas atoms, HSE06's gap was 2 to 4.6 eV narrower than our G₀W₀'s and 3.8 narrower than one measured band gap, though 0.3 above one edge of absorption."}, "notes": ["The change that spin–orbit coupling makes to the gap is from HSE06 made self-consistent with it.", "Coordinates of k are in the reciprocal axes of the conventional cell."], "structure": {"cell": {"a": 6.76, "b": 6.616, "c": 10.153, "alpha": 100.02, "beta": 95.42, "gamma": 115.97}, "sites": [["Au", "2i", 0.229, 0.0844, 0.4301], ["C", "2i", 0.0021, 0.9247, 0.2606], ["C", "2i", 0.1738, 0.6275, 0.6542], ["C", "2i", 0.1508, 0.6987, 0.9027], ["C", "2i", 0.2874, 0.7341, 0.0209], ["C", "2i", 0.4591, 0.695, 0.8517], ["C", "2i", 0.4734, 0.2572, 0.5915], ["N", "2i", 0.1271, 0.1652, 0.8414], ["N", "2i", 0.2615, 0.6752, 0.7988], ["N", "2i", 0.3768, 0.6346, 0.3172], ["N", "2i", 0.4773, 0.7308, 0.9862], ["H", "2i", -0.0139, 0.6855, 0.8826], ["H", "2i", -0.0076, 0.5233, 0.6369], ["H", "2i", 0.2154, 0.7896, 0.6237], ["H", "2i", 0.2478, 0.5331, 0.5965], ["H", "2i", 0.2653, 0.757, 0.1251], ["H", "2i", 0.3807, 0.2398, 0.9472], ["H", "2i", 0.4218, 0.3239, 0.2062]], "relaxed_in": "r²SCAN+rVV10", "starting_structure": "a measured one from the Crystallography Open Database"}, "values": {"band_gap_eV": 4.71, "gap_type": "indirect", "valence_top_at": "zone-boundary point k = (0, 0.5, −0.5)", "conduction_bottom_at": "zone-boundary point k = (0.5, 0, 0)", "least_direct_gap_eV": 4.76, "least_direct_gap_at": "zone-boundary point k = (0.5, 0, 0)", "band_gap_with_spin_orbit_eV": 4.6, "least_direct_gap_with_spin_orbit_eV": 4.69}, "ground_state": {"method": "r²SCAN+rVV10", "program": "dft", "energy_above_hull_meV_per_atom": 246, "band_gap_eV": 3.88, "band_gap_with_spin_orbit_eV": 3.78, "magnetic_order": "none"}, "notes_on_the_results": {"notes": ["The remaining notes are on the crystal's structure and ground state.", "Its volume ends 9% smaller than in the measured structure from which it began. The calculation leaves out thermal and zero-point expansion."]}, "run_times": {"this_property": ["HSE06 single point with band energies, 2 runs (36 atoms): 9 s (12 k-points, bands at 1 k-point) and 33 s (18 k-points, bands at 6 k-points) on 16 vCPUs.", "HSE06+SOC single point with band energies (36 atoms, 12 k-points, bands at 1 k-point): 1.8 min on 32 vCPUs (Intel Xeon).", "Together these used 70 vCPU-minutes."]}}